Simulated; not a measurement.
{"formula": "PbMoO4", "space_group": "I4_1/a", "property": "the optical frequencies, with the atoms that move in each", "method": {"name": "lattice dynamics at Γ, starting from the crystal as relaxed in vdW-DF3-opt2", "program": "VASP 6.6.1", "run_in": "vdW-DF3-opt2", "as_run": ["VASP calculated the vibrations at Γ from displacements in vdW-DF3-opt2, for the relaxed crystal."], "in_general": "The harmonic frequencies at the zone centre of the primitive cell are calculated in the ground state's own method and magnetic order, for a metal or an insulator. They leave out the longitudinal shift, anharmonicity and the rest of the zone, so they can't show that a crystal is stable. Against 15 or more crystals' measurements, r²SCAN's and HSE06's highest frequency was typically 2 or 3% off, more if soft. Our DFT code gives the force constants, or VASP the forces on displaced atoms, from which our own scripts take them. The scripts impose the crystal's symmetry and the acoustic sum rule, and find the modes."}, "notes": ["VASP calculated the vibrations at Γ from displacements in vdW-DF3-opt2, for the relaxed crystal."], "values": {"lowest_optical_vibration_at_Γ_in_cm⁻¹": 65, "highest_vibration_at_Γ_without_the_longitudinal_shift_in_cm⁻¹": 856}, "structure": {"origin_choice": 2, "cell": {"a": 5.455, "c": 12.083}, "sites": [["Pb", "4a", 0, 0.25, 0.125], ["Mo", "4b", 0, 0.25, 0.625], ["O", "16f", 0.1402, 0.0159, 0.7066]], "relaxed_in": "vdW-DF3-opt2", "starting_structure": "a measured one from the Crystallography Open Database"}, "notes_on_the_results": {"notes": ["Optical vibrations at Γ in cm⁻¹, each with the element that has the largest share of its kinetic energy: 65 (×2, 97% Pb), 73 (70% Pb), 76 (43% Pb), 80 (48% Mo), 91 (×2, 40% Pb), 106 (×2, 96% O), 111 (×2, 50% Mo), 174 (100% O), 197 (×2, 82% O), 207 (100% O), 246 (85% O), 289 (×2, 82% O), 308 (100% O), 309 (100% O), 342 (96% O), 348 (×2, 92% O), 361 (96% O), 378 (100% O), 745 (×2, 77% O), 750 (81% O), 751 (×2, 77% O), 767 (75% O), 856 (100% O), 856 (100% O). In a polar crystal these are the transverse frequencies.", "Each element's frequency in cm⁻¹, if one of its atoms moved in every primitive cell, all in step, with the other atoms held, as a root mean square over sites and directions: Pb 69, Mo 382 and O 467. The root mean square of all the frequencies at Γ, with the three acoustic ones as zero, is 413 cm⁻¹."]}, "run_times": {"this_calculation": ["VASP, vdW-DF3-opt2 forces in one displaced cell for Γ phonons, 10 runs (12 atoms, 75 k-points): 2.0 to 3.6 min each on 16 vCPUs, summing to 29 min."]}}